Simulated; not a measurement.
{"formula": "CdAsP", "space_group": "I2_12_12_1", "property": "point defect", "of": {"defect": "O on P's site"}, "method": {"name": "HSE06 supercell at one k-point, with the atoms held where r²SCAN left them after a search in PBEsol, and corrected for its size", "program": "VASP 6.6.1, with our DFT code for the band gap and the permittivities, and pydefect 0.10.1 for the correction"}, "notes": ["Charges from +1 to −1 were calculated, in a supercell of 48 atoms whose images lie 11.2 Å apart. There, at one mean-value k-point, away from Γ, VASP relaxed twelve defect structures with PBEsol, and then, with r²SCAN, the best at each charge that the defect held. A relaxation stops, often at its first step in the second functional, once it is predicted to gain under 4 meV more in the first or 8 meV in the second, and that gain is counted. One that runs out of steps may have up to 50 meV left. The size correction (after Kumagai and Oba) uses a static permittivity of 13.0 to 17.0 by axis.", "Only the nearest neighbours are listed, so longer bonds may be left out.", "A shallow level's depth isn't the hybrid's own, since the model takes its mass and permittivity from the study in r²SCAN."], "structure": {"cell": {"a": 4.594, "b": 7.627, "c": 8.175}, "sites": [["Cd", "4a", 0.1351, 0, 0.25], ["As", "4b", 0.25, 0.5579, 0], ["P", "4c", 0, 0.25, 0.6711]], "relaxed_in": "r²SCAN", "starting_structure": "a calculated one from the Materials Project"}, "values": {"host_band_gap_eV": 1.15, "stable_charges": [1, 0], "transition_levels": [{"charges": "+1/0", "above_valence_band_eV": 1.13, "below_conduction_band_eV": 0.01, "kind": "shallow donor"}]}, "ground_state": {"method": "r²SCAN", "program": "our DFT code", "energy_above_hull_meV_per_atom": 30, "magnetic_order": "none"}, "notes_on_the_results": {"notes": ["VASP then ran HSE06 on three of the defect's structures and on the perfect cell, with the atoms held. Those are the states that were stable in r²SCAN or might become so, and the hybrid hasn't tested any other charge. The valence-band top is the perfect cell's highest level, moved by r²SCAN's step from its k-point to the true top, and the gap of 1.1 eV is HSE06's by our DFT code.", "As the Fermi level rises through the gap, the defect's charge goes from +1 to 0. (+1/0) is shallow: no deeper state of its electron was found, and a hydrogen-like model with a calculated band mass of 0.27 free-electron masses binds it by roughly 0.015 eV. No negative state was found to be stable in the gap (though the crossing (+1/−1) lies only 0.07 eV inside the conduction band).", "Counting from the valence-band top, the study from r²SCAN's energies, in the same gap, has (+1/−1) at 1.07 eV.", "At a charge of +1, it has 2 As at 1.87 Å, where P had 2 As at 2.33 Å and 2 Cd at 2.62 Å (of which 2 Cd are now 3.00 to 3.14 Å away), and lies 0.4 Å off the site.", "The remaining notes are on the crystal's structure and ground state.", "At its size, the gap in r²SCAN is typically 20 to 40% too narrow, by our tests, and can be under half the real one."], "on_the_method": {"known_error": "Twenty donors' levels were 0.13 eV from measured ones on average, but the eight deeper than 0.1 eV were 0.3 off and the worst 1.2."}}, "run_times": {"this_property": ["Our DFT code, r²SCAN single point (6 atoms, 75 k-points): 4 s on 4 vCPUs (AMD EPYC 9R45).", "Our DFT code, HSE06 single point with band energies (6 atoms, 144 k-points, bands at 2 k-points): 67 s on 16 vCPUs (Intel Xeon).", "Our DFT code, r²SCAN single point with band energies (6 atoms, 144 k-points, bands at 4 k-points): 5 s on 4 vCPUs (AMD EPYC).", "Our DFT code, r²SCAN DFPT Γ-point phonons, permittivity and Born charges with their ground state (6 atoms, 160 k-points, 640-point k-mesh for the density and further k-points of its own for the field's response): 50 s on 16 vCPUs (AMD EPYC).", "pydefect, finite-size charge corrections, 13 runs: 2 to 3 s each on 4 vCPUs (AMD EPYC), summing to 31 s.", "Its runs, timed or not, include those on the perfect crystal, and the semilocal search for the defect's structures."]}}